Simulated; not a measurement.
{"formula": "Mg0.5Zn0.5V2O6", "space_group": "C2/m", "property": "random alloy", "of": {"alloy": "Mg1-xZnxV2O6", "x": 0.5}, "method": {"name": "r²SCAN on a special quasirandom cell of 126 atoms, at 0 K and without the entropy of mixing; the gap is HSE06's without spin–orbit coupling, self-consistent on one k-point, plus what a dense mesh adds in the end members, and with degenerate band edges averaged", "program": "The DFT code, and icet 4.0 for the arrangement", "known_error": "In our tests on 25 oxides of early transition metals to which it gave 2 to 4 eV, HSE06 missed the measured gap, mostly an edge of absorption, by 0.4 eV on average, and was usually too wide; in 15 alloys, mostly of tetrahedral semiconductors, its bowing was 0.2 eV off on average."}, "notes": ["A point with no name holds a band edge of an end member, and in the alloy may lie on a valley's slope.", "In our tests two codes' mixing energies differed by up to 1.3 meV per atom, which here would be 0.05 eV in the interaction parameter.", "The cell has only 14 shared sites, so it is a rough stand-in for a random alloy.", "The distances are means over each shared site's 6 nearest atoms.", "The formation energy is relative to hcp Zn, hcp Mg, bcc V and O₂ molecules.", "The V₂O₅ on the hull lies 12 meV per atom below a measured form, which is in space group Pmmn (COD 2020756).", "Coordinates of k are in the reciprocal axes of the conventional cell."], "caution": "Some of these results are doubtful; see the notes after them.", "values": {"band_gap_eV": 3.97, "band_gap_with_spin_orbit_eV": 3.97, "gap_type": null, "valence_top_at": "zone-boundary point k = (0.5, 0.5, −0.5)", "conduction_bottom_at": "near k = (0.53, 0.38, −0.52)", "least_direct_gap_eV": 4.0, "gaps_to_the_conduction_edge_at_other_points_eV": {"zone-boundary point k = (0.5, 0.5, 0)": 4.0, "near k = (0.47, 0.36, 0.34)": 4.01, "zone-boundary point k = (0, 0, 0.5)": 4.1, "near k = (0.83, 0, −0.24)": 4.32}, "bowing_at_this_x_eV": 0.1, "end_members_gaps_in_this_structure_eV": {"MgV2O6": 4.16, "ZnV2O6": 3.82}, "mixing_energy_meV_per_atom": 0.3, "interaction_parameter_eV_per_shared_site": 0.011, "formation_energy_eV_per_atom": -2.496, "density_g_per_cm3": 4.01, "volume_Å3_per_atom": 11.18, "volume_above_vegards_law_percent": -0.1, "mean_nearest_neighbour_distances_Å": {"Mg–O": 2.13, "Zn–O": 2.13}}, "structure": {"cell": {"a": 9.289, "b": 3.46, "c": 6.706, "beta": 111}, "sites": [[{"Mg": 0.5, "Zn": 0.5}, "2a", 0, 0, 0], ["V", "4i", 0.1954, 0, 0.6599], ["O", "4i", 0.0395, 0, 0.7268], ["O", "4i", 0.307, 0, 0.4343], ["O", "4i", 0.3473, 0, 0.8871]], "relaxed_in": "r²SCAN", "starting_structure": "one between the relaxed MgV2O6 and ZnV2O6, both begun in the structure of MgV2O6, which is a measured one from the Crystallography Open Database"}, "ground_state": {"method": "r²SCAN", "program": "dft", "energy_above_hull_meV_per_atom": 10}, "notes_on_the_results": {"notes": ["The direct and indirect gaps are too close to tell which is the smaller.", "Among measured and predicted phases the hull is of MgV2O6 (C2/c), Zn2V2O7 (C2/c) and V2O5 (P4/n), and lies 10 meV per atom below the end members in this structure, from which the mixing energy is taken.", "The structure is the supercell's average, in MgV2O6's symmetry, and the atoms lie up to 0.05 Å from its sites. A learned potential took the relaxation's first steps, and DFT finished it.", "The MgV₂O₆ on the hull lies 13 meV per atom below a measured form, which is in space group C2/m (COD 1522587)."]}, "run_times": {"this_property": ["r²SCAN single point, 4 runs (9 atoms): from 8 s (80 k-points, spin-polarised) to 9 s (450 k-points) on 4 vCPUs (AMD EPYC), summing to 35 s.", "r²SCAN relaxation, 3 runs (9 atoms): from 6 s (72 k-points, 6 steps) to 10 s (108 k-points, 6 steps) on 4 vCPUs (AMD EPYC), summing to 24 s.", "r²SCAN single point with band energies, 4 runs (9 atoms, 108 k-points): from 6 s (bands at 90 k-points) to 12 s (bands at 180 k-points) on 4 vCPUs (AMD EPYC), summing to 31 s.", "The learned potential PET-OMat, first guess at the structure, which DFT may not use (9 atoms): 13 s on 4 vCPUs (AMD EPYC).", "r²SCAN single point, 5 runs (9 atoms): from 7 s (112 k-points) to 15 s (480 k-points) on 4 vCPUs (AMD EPYC), summing to 50 s.", "r²SCAN relaxation, 3 runs (9 atoms): from 7 s (108 k-points, 2 steps) to 22 s (80 k-points, 15 steps) on 4 vCPUs (AMD EPYC), summing to 39 s.", "r²SCAN relaxation (126 atoms, 2×2×2 k-mesh, 7 steps): 99 s on 16 vCPUs (AMD EPYC).", "r²SCAN single point with band energies, 5 runs (9 atoms): from 5 s (14 k-points, bands at 7 k-points) to 14 s (108 k-points, bands at 166 k-points) on 4 vCPUs (AMD EPYC), summing to 38 s.", "r²SCAN single point with band energies (126 atoms, 1 k-point, bands at 11 k-points): 40 s on 16 vCPUs (AMD EPYC).", "The learned potential PET-MAD, relaxations of the shaken end members, with the choice of their supercell (126 atoms): 90 s on 4 vCPUs (AMD EPYC).", "HSE06 single point with band energies, 4 runs (9 atoms, bands at 7 k-points): from 12 s to 14 s (both of those: 108 k-points) on 16 vCPUs (AMD EPYC), summing to 52 s.", "icet and the learned potential PET-MAD, search for a special quasirandom structure, and its relaxation to start DFT from (126 atoms): 41 s on 4 vCPUs (AMD EPYC).", "r²SCAN+SOC single point with band energies, 2 runs (9 atoms, 14 k-points, bands at 7 k-points): 8 s each on 4 vCPUs (AMD EPYC).", "HSE06 single point with unfolded bands (126 atoms, 1 k-point, bands at 7 k-points): 61 min on 16 vCPUs (AMD EPYC).", "Together these used 17 vCPU-hours.", "Its runs, timed or not, include those on its pure end members."]}}